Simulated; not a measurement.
{"formula": "Cs3O(NO2)", "space_group": "I4cm", "property": "band gap", "method": {"name": "HSE06, without phonons or spin–orbit coupling, but for the values that name the coupling", "program": "dft", "known_error": "In our tests on 150 semiconductors to which it gave 1 to 4 eV, HSE06 missed the measured gap by 0.3 eV on average, and was up to about 1 eV too narrow in ionic ones."}, "notes": ["HSE06's band edges were sought on its k-mesh, at points where the ground state's bands lie at or near their edges, and where its own levels pointed to a narrower gap. So a place that symmetry doesn't fix is usually taken from those bands, and is only rough.", "The change that spin–orbit coupling makes to the gap is from HSE06 made self-consistent with it.", "Coordinates of k are in the reciprocal axes of the conventional cell."], "structure": {"cell": {"a": 7.855, "c": 11.881}, "sites": [["Cs", "4a", 0, 0, 0], ["Cs", "8c", 0.1822, 0.6822, 0.2405], ["N", "4b", 0.5, 0, 0.4717], ["O", "4a", 0, 0, 0.2691], ["O", "8c", 0.096, 0.596, 0.5283]], "relaxed_in": "r²SCAN", "starting_structure": "a calculated one from the Open Quantum Materials Database"}, "values": {"band_gap_eV": 1.24, "gap_type": "indirect", "valence_top_at": "near k = (0.23, 0, 0)", "conduction_bottom_at": "zone-boundary point k = (0.5, 0.5, 0)", "least_direct_gap_eV": 1.27, "least_direct_gap_at": "near k = (0.23, 0, 0)", "band_gap_with_spin_orbit_eV": 1.24, "gap_type_with_spin_orbit": "indirect, but nearly direct", "least_direct_gap_with_spin_orbit_eV": 1.26}, "ground_state": {"method": "r²SCAN", "program": "dft", "energy_above_hull_meV_per_atom": 11, "band_gap_eV": 0.12, "magnetic_order": "none"}, "run_times": {"this_property": ["HSE06 single point with band energies, 2 runs (14 atoms): 20 s (16 k-points, bands at 4 k-points) and 43 s (75 k-points, bands at 6 k-points) on 16 vCPUs (Intel Xeon).", "r²SCAN+SOC single point with band energies (14 atoms, 75 k-points, with a search for the band edges over many further k-points): 24 s on 16 vCPUs (AMD EPYC).", "HSE06+SOC single point with band energies (14 atoms, 16 k-points, bands at 2 k-points): 3.9 min on 16 vCPUs (Intel Xeon).", "Together these used 86 vCPU-minutes."]}}